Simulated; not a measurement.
{"material": "Au₂Pb with Pt on 2 of 16 Au sites and Zn on 4 of 8 Pb sites", "family": "alloyed compounds of solder joints and wire bonds", "design": {"compound": "Au2Pb", "pad_additive": "Pt", "pad_percent": 10, "solder_additive": "Zn", "solder_percent": 50}, "formula": "Au7PtPb2Zn2", "started_from": "a structure of the plain compound from a list of calculated crystals, which a learned potential may have relaxed", "space_group_of_that_start": "Pbcn", "method": "r²SCAN, at 0 K, with the cell and atoms relaxed and without spin–orbit coupling", "check_against_measurements": {"summary": "For plain compounds the change of volume passed its check against diffraction, where differences between two missed by 1.6 percentage points (root mean square, 106 crystals), or 2.1 for those of Fe and Co (19). So did an additive's effect on it in alloys without Fe or Co, missing by 0.8 in 10 series. The heat was compared with calorimetry on 52 crystals, and on 11 additions, whose effects it missed by 3.7 kJ for each mole of atoms, against a bar of 2.5, and the energy above rivals is unchecked.", "properties": {"change of volume": {"bar": "missed, with an error in an additive's effect of 1.01 percentage points in alloys with Fe or Co, the only ones that missed, against a bar of 1 and 1.7 for predicting no change", "least_change_taken_as_resolved": "2.2 percentage points"}, "heat of reaction": {"bar": "missed, with an error in a change of 11 kJ for each mole of atoms, against a bar of 8 and 27 for predicting no change", "least_change_taken_as_resolved": "11.1 kJ/mol of atoms"}}}, "warnings": "The compound is in the lowest of the ordered structures that were tried, which isn't always the one that is known, and it may form only when hot or under pressure. Most measured compounds of Cu, Ni, Fe and Co give out more heat than is calculated, so a positive heat needn't mean that one doesn't form. The rivals are the elements and a list of binary compounds, calculated in the same way, with no solid solutions or ternary compounds. Phonons aren't tested.", "volume_change_on_forming_from_the_solid_elements_percent": 2.23, "heat_of_formation_kJ_per_mole_of_atoms": -7.3, "energy_above_its_rivals_kJ_per_mole_of_atoms": 10.69, "rivals_lowest_mixture_by_shares_of_the_atoms": {"Au2Pb": 0.5, "Au3Zn": 0.333, "PtZn": 0.167}, "largest_move_of_an_atom_on_relaxing_angstrom": 1.6, "largest_strain_of_the_cells_shape_percent": 5.4, "passes_the_test_of_stability": false, "test_of_stability": "On relaxing, no atom moves by over 0.6 Å and the cell's shape strains by at most 12%. The crystal also lies at most 5 kJ for each mole of atoms above its rivals, or, if the compound without additives already lies above its own rivals, at most 5 kJ more than that.", "volume_cubic_angstrom_per_atom": 19.53, "density_g_per_cm3": 15.014, "structure_before_relaxing": {"cell_angstrom": [[7.7205, 0.0, 0.0], [0.0, 5.4939, 0.0], [0.0, 0.0, 11.0331]], "symbols": ["Pb", "Zn", "Zn", "Pb", "Zn", "Pb", "Pb", "Zn", "Au", "Pt", "Au", "Pt", "Au", "Au", "Au", "Au", "Au", "Au", "Au", "Au", "Au", "Au", "Au", "Au"], "fractional_positions": [[0.37415, 0.01298, 0.37471], [0.12585, 0.48702, 0.87471], [0.87415, 0.48702, 0.12529], [0.62585, 0.01298, 0.62529], [0.62585, 0.98702, 0.12529], [0.87415, 0.51298, 0.62529], [0.12585, 0.51298, 0.37471], [0.37415, 0.98702, 0.87471], [0.0, 0.98178, 0.5], [0.5, 0.51822, 0.0], [0.0, 0.01822, 0.0], [0.5, 0.48178, 0.5], [0.27206, 0.78215, 0.62337], [0.22794, 0.71785, 0.12337], [0.77206, 0.71785, 0.87663], [0.72794, 0.78215, 0.37663], [0.72794, 0.21785, 0.87663], [0.77206, 0.28215, 0.37663], [0.22794, 0.28215, 0.62337], [0.27206, 0.21785, 0.12337], [0.0, 0.0, 0.25], [0.5, 0.5, 0.75], [0.5, 0.5, 0.25], [-0.0, 0.0, 0.75]]}, "structure_after_relaxing": {"cell_angstrom": [[7.8669, 0.0, -0.2044], [0.0, 5.657, -0.0], [-0.2505, -0.0, 10.5386]], "symbols": ["Pb", "Zn", "Zn", "Pb", "Zn", "Pb", "Pb", "Zn", "Au", "Pt", "Au", "Pt", "Au", "Au", "Au", "Au", "Au", "Au", "Au", "Au", "Au", "Au", "Au", "Au"], "fractional_positions": [[0.35582, 0.04022, 0.36416], [0.25454, 0.39934, 0.86412], [0.74546, 0.39934, 0.13588], [0.64418, 0.04022, 0.63584], [0.62422, 0.90888, 0.13679], [0.91309, 0.54424, 0.67783], [0.08691, 0.54424, 0.32217], [0.37578, 0.90888, 0.86321], [0.0, 0.9484, 0.5], [0.5, 0.5747, 0.0], [0.0, 0.30114, 0.0], [0.5, 0.43701, 0.5], [0.30006, 0.78321, 0.61805], [0.16934, 0.73671, 0.04756], [0.83066, 0.73671, 0.95244], [0.69994, 0.78321, 0.38195], [0.65952, 0.15594, 0.91567], [0.77857, 0.28193, 0.37312], [0.22143, 0.28193, 0.62688], [0.34048, 0.15594, 0.08433], [-0.05115, -0.00783, 0.20331], [0.54918, 0.52672, 0.75119], [0.45082, 0.52672, 0.24881], [0.05115, -0.00783, 0.79669]]}, "additives_sites": "One ordered arrangement, the lowest that the learned potential PET-MAD found on relaxing candidates. It also gave the starting volume.", "run_times": ["search of arrangements with the learned potential PET-MAD (24 atoms): 98 s on 16 vCPUs (AMD EPYC).", "r²SCAN relaxation of the cell, 2 runs (24 atoms): 2,199 to 4,327 s each on 16 vCPUs (Intel Xeon).", "r²SCAN bands in the DFT code (24 atoms): 239 s on 16 vCPUs (Intel Xeon)."]}